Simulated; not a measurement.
{"formula": "LaIrZn3", "space_group": "Cmcm", "property": "plasma frequency and Fermi velocity", "method": {"name": "r²SCAN", "program": "The DFT code and BoltzTraP2 26.3.1", "known_error": "In our tests on 28 metals, its plasma frequencies missed the measured ones by 13% in the median and were mostly too high, most of all in the magnets Fe and FeSn, at 1.7 and 2.6 times the measured."}, "notes": ["BoltzTraP2 interpolated the bands from 453 irreducible k-points. The sums over the Fermi surface are at 300 K, without spin–orbit coupling. The plasma frequency is Drude's, unscreened. All electrons are taken to have one mean free path λ, which isn't calculated. Correlations that make electrons heavier are left out."], "values": {"plasma_frequency_eV": 4.06, "rms_fermi_velocity_1e5_m_per_s": 5.02, "resistivity_times_mean_free_path_1e-16_ohm_m2": 16.0, "lowest_plasma_frequency_eV": 3.49, "highest_plasma_frequency_eV": 4.41, "resistivity_times_mean_free_path_along_best_axis_1e-16_ohm_m2": 13.1, "resistivity_times_mean_free_path_along_worst_axis_1e-16_ohm_m2": 23.1}, "structure": {"cell": {"a": 6.165, "b": 11.087, "c": 5.561}, "sites": [["La", "4c", 0, 0.242, 0.25], ["Ir", "4c", 0, 0.8604, 0.25], ["Zn", "4c", 0, 0.6332, 0.25], ["Zn", "8e", 0.2456, 0, 0]], "relaxed_in": "r²SCAN", "starting_structure": "a calculated one from the Alexandria database"}, "ground_state": {"method": "r²SCAN", "program": "dft", "energy_above_hull_meV_per_atom": 52, "magnetic_order": "none"}, "notes_on_the_results": {"notes": ["The plasma frequency is 4.41 eV along a, 4.24 along c and 3.49 along b, with a root mean square of 4.06. On their own k-mesh, these sums have 0.48 states per eV and atom at the Fermi level.", "The resistivity times λ is 13.1 × 10⁻¹⁶ Ω m² along a, 14.7 along c and 23.1 along b, with a harmonic mean of 16.0."]}, "run_times": {"this_property": ["r²SCAN single point with band energies (10 atoms, 240 k-points, bands at 72 k-points): 23 s on 4 vCPUs (AMD EPYC).", "r²SCAN single point with band energies, 4 runs (10 atoms, 240 k-points): from 14 s (bands at 453 k-points) to 18 s (bands at 320 k-points) on 16 vCPUs (AMD EPYC), summing to 66 s.", "BoltzTraP2, band interpolation and Boltzmann transport, 3 runs (10 atoms, 6 bands): from 5 s (72 irreducible k-points) to 6 s (453 irreducible k-points) on 4 vCPUs (AMD EPYC), summing to 17 s.", "Together these used 20 vCPU-minutes."]}}